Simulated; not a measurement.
{"formula": "Ca3HfZr2N6", "space_group": "C2/m", "property": "point defect", "of": {"defect": "Al on Zr's site"}, "method": {"name": "r²SCAN supercell at one k-point, searched from several starting structures in PBEsol, corrected for its size, and set against HSE06's band edges", "program": "VASP 6.6.1, with our DFT code for the band edges and the permittivity, and pydefect 0.10.1 for the correction", "known_error": "Twenty-four acceptors' levels were 0.26 eV from measured ones on average, and mostly too deep; formation energies were 0.5 eV off for Schottky and Frenkel pairs, nearly all in halides, and a like calculation of neutral oxygen vacancies was 0.8 eV off."}, "notes": ["Charges from +3 to −1 were calculated, in a supercell of 72 atoms whose images lie 9.9 Å apart. There, at one mean-value k-point, away from Γ, VASP relaxed 17 defect structures with PBEsol, and then, with r²SCAN, the best at each charge that the defect held. A relaxation stops, often at its first step in the second functional, once it is predicted to gain under 4 meV more in the first or 8 meV in the second, and that gain is counted. One that runs out of steps may have up to 50 meV left. The size correction (after Kumagai and Oba) uses a static permittivity of 29 to 93 by axis.", "N₂ is taken as no richer than at 1000 K and 1 bar, and all else is at 0 K."], "caution": "Some of these results are doubtful; see the notes after them.", "structure": {"cell": {"a": 14.691, "b": 3.3, "c": 6.767, "beta": 105.31}, "sites": [["Ca", "2a", 0, 0, 0], ["Ca", "4i", 0.3335, 0, 0.6664], ["Hf", "2c", 0, 0, 0.5], ["Zr", "4i", 0.3337, 0, 0.1672], ["N", "4i", 0.1578, 0, 0.6016], ["N", "4i", 0.1744, 0, 0.0638], ["N", "4i", 0.4927, 0, 0.2718]], "relaxed_in": "r²SCAN", "starting_structure": "a calculated one from the Alexandria database"}, "values": {"host_band_gap_eV": 1.41, "stable_charges": [3, -1], "transition_levels": [{"charges": "+3/-1", "above_valence_band_eV": 0.23, "below_conduction_band_eV": 1.18}], "formation_energy_with_fermi_level_at_valence_band_top_eV": {"+3": 2.11, "+2": 2.52, "+1": 3.41, "-1": 3.02}, "formation_energy_with_fermi_level_in_mid_gap_eV": 2.32, "growth_for_these_energies": {"favours_the_defect": "most", "chemical_potentials_from_elements_at_0_K_eV": {"Al": -2.23, "Zr": -3.83}, "in_equilibrium_with": ["N₂ gas at 1000 K and 1 bar", "solid CaZrN₂ from the Materials Project", "solid Ca₃Al₃N₅ from the Materials Project"]}}, "ground_state": {"method": "r²SCAN", "program": "our DFT code", "energy_above_hull_meV_per_atom": 1, "magnetic_order": "none"}, "notes_on_the_results": {"notes": ["Aligned by the mean electrostatic potential, HSE06's valence-band top lies 0.45 eV below r²SCAN's, and its conduction-band bottom 0.12 eV above r²SCAN's, whose gap is 0.85 eV with the supercell's settings. These values leave out spin–orbit coupling, which narrows the ground state's gap by 0.02 eV. Unless it is said below, a deep level stays put while those edges move, so its depth changes by that edge's shift.", "The level (+3/−1) takes more than one electron at once (negative U), and there the charge +2 lies 0.18 eV higher, +1 lies 0.84 eV higher and 0 lies 0.23 eV higher by a hydrogen-like estimate.", "At a charge of −1, it has 6 N at 2.20 to 2.25 Å, where Zr had 6 N at 2.26 Å. At a charge of +3, it has 4 N at 1.86 to 1.97 Å, where Zr had 6 N at 2.26 Å (of which 2 N are now 2.71 to 2.76 Å away), and lies 0.6 Å off the site, and one N atom has moved 1.9 Å off its site, and two N have formed a bond of 1.31 Å.", "That near the valence-band top, and at so high a charge, (+3/−1) may not lie in the gap at all, given the error of the correction for the cell's size.", "The level (+3/−1) lies inside r²SCAN's own valence band, and would leave the gap if it moved with that edge to HSE06's. This Al has no valence electron left to give once the defect's charge is −1, so at +3 the further holes are on the host's atoms. Only the nearest neighbours are listed, so longer bonds may be left out.", "The remaining notes are on the crystal's structure and ground state.", "At its size, the gap in r²SCAN is typically 20 to 40% too narrow, by our tests, and can be under half the real one."]}, "run_times": {"this_property": ["Our DFT code, r²SCAN single point (12 atoms, 64 k-points): 11 s on 4 vCPUs (AMD EPYC).", "Our DFT code, HSE06 single point with band energies (12 atoms, 96 k-points, bands at 2 k-points): 52 min on 16 vCPUs (AMD EPYC).", "Our DFT code, r²SCAN single point with band energies (12 atoms, 135 k-points, bands at 4 k-points): 20 s on 4 vCPUs (Intel Xeon).", "Our DFT code, r²SCAN DFPT Γ-point phonons, permittivity and Born charges with their ground state (12 atoms, 160 k-points, further k-points of its own for the field's response): 89 s on 16 vCPUs (AMD EPYC).", "pydefect, finite-size charge corrections, 20 runs: 2 to 3 s each on 4 vCPUs, summing to 43 s.", "Its runs, timed or not, include those on the perfect crystal, and any on an element, but not those behind its hull of competing phases."]}}